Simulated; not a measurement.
{"formula": "Y3VCo8", "space_group": "R3m", "property": "Bader charges", "method": {"name": "r²SCAN, with Bader's analysis of the density", "program": "our DFT code", "known_error": "In our tests on over 100 crystals, our DFT code's and VASP's mean charges of an element differed by 0.01 e in the median, and by about 0.3 e at most, in perchlorates, where our DFT code's match a calculation with all the electrons."}, "notes": ["Sites are numbered by element in the order of the structure's list, and are given only where an element's atoms differ by 0.05 e or more.", "A Bader charge is not an oxidation state: in a salt it's usually smaller, and in an alloy it also counts how the atoms share the space.", "Our own script averages the atoms' charges, and gives any maximum of the density on a bond between two like atoms of a non-metal or metalloid to those atoms.", "Electrons between the atoms, as in an electride, count as an atom's unless the density has a maximum there.", "The remaining notes are on the crystal's structure and ground state.", "r²SCAN puts the magnetic metals Cr, Fe and Co too low in energy beside many of their compounds, so one that has been made can seem unstable, most of all where that element is among its competing phases.", "r²SCAN can give a metal moments that are too large, or that the real one lacks, and can choose the wrong order."], "structure": {"cell": {"a": 5.123, "c": 23.7}, "sites": [["Y", "3a", 0, 0, 0], ["Y", "3a", 0, 0, 0.1416], ["Y", "3a", 0, 0, 0.2838], ["V", "3a", 0, 0, 0.469], ["Co", "3a", 0, 0, 0.6376], ["Co", "3a", 0, 0, 0.8119], ["Co", "9b", 0.1652, 0.8348, 0.5557], ["Co", "9b", 0.1747, 0.8253, 0.3924]], "relaxed_in": "r²SCAN", "starting_structure": "a calculated one from the Materials Project"}, "values": {"mean_charges_e": {"Y": 1.53, "V": 0.66, "Co": -0.66}, "charges_of_unlike_sites_e": {"Y1": 1.51, "Y2": 1.59, "Y3": 1.5, "Co1": -0.66, "Co2": -0.43, "Co3": -0.66, "Co4": -0.73}, "mean_basin_volumes_Å3": {"Y": 14.7, "V": 12.0, "Co": 15.4}}, "ground_state": {"method": "r²SCAN", "program": "our DFT code", "energy_above_hull_meV_per_atom": 85, "magnetic_order": "ferrimagnetic"}, "run_times": {"this_property": ["Our DFT code, r²SCAN single point with Bader charges (12 atoms, 784 k-points, spin-polarised): 91 s on 16 vCPUs (AMD EPYC)."]}}